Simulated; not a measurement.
{"formula": "MgSn4", "space_group": "P2_1/c", "property": "orbital make-up of the electronic states", "method": {"name": "r²SCAN, with Löwdin's projections of the states", "program": "our DFT code", "known_error": "In our tests on 61 crystals, our DFT code and VASP agreed within 0.05 eV on a centre and 1 point on a share nine times in ten, but another choice of orbitals often changes a share by 10 to 60% of itself, and typically moves a centre by 0.1 eV, or by 0.3 for an early metal's d and 0.7 for a metal's p."}, "notes": ["Our DFT code projects the states on free atoms' orbitals, made orthogonal by Löwdin's method, and our own script averages over energy, so counts and shares are approximate.", "A shell's centre is the mean energy of the middle 80% of its filled states, over all its element's atoms, and its marks are the means around their 10% and 90% points. Its count includes its share of the bonds, so a formally empty shell has one too.", "Energies are from the Fermi level, and states are counted down to −17 eV. A shell may have gaps between its marks, so its centre is a mean and needn't be a level. Weight in a distant band can pull a mark far out, and the centre too.", "Densities of states are of both spins, and are converged to about 5%, except beside narrow peaks and in dips. Those at the Fermi level are averaged over about 0.1 eV, so beside a steep edge they take in its tail.", "The rest of the states lies in shells that aren't named, such as most elements' outer s, or in no orbital, as between the atoms. Most metals' empty p shells aren't projected on, so their neighbours' counts and shares take in part of that weight.", "These states are calculated without spin–orbit coupling, which would split Sn 5p.", "The remaining notes are on the crystal's structure and ground state.", "r²SCAN puts grey tin, the reference for Sn, about 0.1 eV per atom too far below white tin, the metal (against the real difference in Mehl et al., arXiv:2010.07168). So a metal's formation energy can be about 0.1 eV too high for each Sn atom, as our fit to measured intermetallics also finds, with a wide scatter. That changes its energy above the hull only where elemental Sn is a competing phase."], "values": {"filled_shells": {"Sn 5s": {"electrons_per_atom": 1.5, "centre_eV": -7.19, "lower_mark_eV": -9.7, "upper_mark_eV": -2.8}, "Sn 5p": {"electrons_per_atom": 2.7, "centre_eV": -2.79, "lower_mark_eV": -7.4, "upper_mark_eV": -0.6}}, "states_at_the_fermi_level_per_eV_per_atom": 0.36, "mean_states_per_eV_per_atom_in_ranges_from_the_fermi_level": {"−1.5 to 0 eV": 0.49, "−0.3 to 0 eV": 0.39, "0 to 0.3 eV": 0.35, "0 to 1.5 eV": 0.39}, "shares_at_the_fermi_level_percent": {"Sn 5p": 76, "Sn 5s": 16, "the rest": 9}, "states_at_the_fermi_level_per_eV_per_atom_of_its_element": {"Sn 5s": 0.07, "Sn 5p": 0.34}}, "structure": {"cell": {"a": 5.891, "b": 4.486, "c": 11.078, "beta": 102.75}, "sites": [["Mg", "2a", 0, 0, 0], ["Sn", "4e", 0.1438, 0.1113, 0.7185], ["Sn", "4e", 0.4672, 0.7438, 0.0803]], "relaxed_in": "r²SCAN", "starting_structure": "a calculated one from the Alexandria database"}, "ground_state": {"method": "r²SCAN", "program": "our DFT code", "energy_above_hull_meV_per_atom": 154, "magnetic_order": "none"}, "notes_on_the_results": {"notes": ["Within 1.5 eV of the Fermi level the density of states, per eV and atom and averaged over about 0.1 eV, is highest (0.63) at −1.35 eV. Within 1.5 eV of the Fermi level it is lowest (0.33) at +0.05 eV."]}, "run_times": {"this_property": ["Our DFT code, r²SCAN single point with density of states (10 atoms, 192 k-points, 1,080-point k-mesh for the density of states): 64 s on 16 vCPUs (Intel Xeon)."]}}